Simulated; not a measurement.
{"material": "amorphous SiO₂/largely crystalline HfO₂ with an oxide layer of 50% Mg and 50% W, at 3.6×10¹⁴ cations/cm²", "family": "thinner and thicker dipole layers between amorphous silica and largely crystalline hafnia", "design": {"dopant": "Mg", "codopant": "W", "share": 50, "cations": 4}, "added_cations_1e14_per_cm2": {"Mg": 1.81, "W": 1.81}, "method": "Learned potentials made this structure. NEP89 quenched the two films, and PET-MAD relaxed them, and then, with every mass set to 25 u, melted the middle of the stack at 5000 K, held it at 3200 K for 4.5 ps, cooled it to 1400 K in 9 ps and then to 100 K, and relaxed it. r²SCAN at 500 eV (PAW, Γ point, dipole correction) then relaxed it for up to 12 steps, towards 0.12 eV/Å. Atoms tagged 0 stayed where the potentials put them, and those tagged 2 moved as one body. The undoped stacks' and crystalline oxides' values were calculated beforehand in the DFT code, with the same PAW files. A threshold shift is the vacuum step of a blank, which is the same stack with a layer of HfO₂, less this stack's. The blank's layer has as many cations as this one. What HSE06 adds to the blank is taken from a blank with eight. No cell was tested for whether bonds still join the silica to the hafnia.", "check_against_measurements": "At this dose the method failed its check. With La, Al and Y, mean shifts from the blank were 0.165 V off, where predicting no shift gives 0.166, though the three came out in the measured order. From the stack with no layer, which wasn't the check's zero, they were 0.05 V off. The measured values were interpolated or scaled from other doses, and the other elements and quantities are unchecked at this one. Measured with Mg alone, in other stacks: −0.2 V (Ritzenthaler et al., ICICDT 2015) and −0.5 V (Sato et al., VLSI Symposium 2008), both at unknown doses. No measured shift was compared for W.", "limits": "There is no silicon channel, gate metal or fixed charge, and the layer was put at the interface by hand. The potentials have no explicit long-range electrostatics. PET-MAD's energies favour large dipoles more than r²SCAN's do, so it probably exaggerates differences between layers. The slab's free faces can set its gap. The melt's height is fixed by an assumed volume for each oxide, which the added thickness mostly repeats.", "note": "This is one small glass. Its step scatters from glass to glass by 0.6 to 1.2 V, depending on the layer, so only the mean of many is a prediction. A state's shares are as the DFT code divides it among the atoms, and another division would give other shares.", "zero_of_the_shifts": "The blank only adds HfO₂ to HfO₂, which should shift nothing, yet its vacuum step lies 0.21 ± 0.05 V from that of the stack with no layer, for an unknown cause. So the zero of these shifts is unsure by about that much, and those from the blank were mostly more negative than the measured ones.", "threshold_shift_of_all_cells_V": {"mean": -0.209, "standard_error": 0.069, "cells": 128, "mean_from_the_stack_with_no_layer": 0.004}, "r2SCAN": {"vacuum_step_hafnia_less_silica_eV": -1.191, "slab_gap_eV": 3.167, "highest_filled_state_shares": {"Si": 0.0, "O": 0.95, "Hf": 0.05, "Mg": 0.0, "W": 0.0}, "lowest_empty_state_shares": {"Si": 0.0, "O": 0.36, "Hf": 0.06, "Mg": 0.0, "W": 0.58}, "threshold_shift_V": 0.26, "largest_force_left_eV_per_angstrom": 0.052, "dopants": {"Mg": {"effective_coordination_number": 3.69, "oxygen_bond_angstrom": 2.014, "share_of_its_oxygens_on_Si": 0.29, "share_of_its_oxygens_on_Hf": 0.71}, "W": {"effective_coordination_number": 4.2, "oxygen_bond_angstrom": 1.816, "share_of_its_oxygens_on_Si": 0.0, "share_of_its_oxygens_on_Hf": 0.89}}, "Si_O_Si_bridges": 47, "oxygens_on_one_Si": 2, "O_O_bonds": 0}, "structure_from_the_learned_potentials": {"cell_angstrom": [10.5, 10.5, 28.0], "elements": "Si O Si O O Si Si O Si O O O O Si O Si O O O O Si O Si O O Si Si Si O O O O Si O O Si O O O Si O O O Si O Si O O O O O O O Si Si O O O O O O O Si Si Si O Si O O Si O O O Hf O O O Hf Hf O Hf O O O O O O O O O O Hf O O O Hf O O O Hf O O O O O Hf O O O Hf O Hf O Hf Hf O Hf O O O O O Hf Hf O Hf Hf O O O Hf O Hf Hf O O Hf O O O Hf O Hf Hf O Mg O W O O W O Mg O O O", "tags": "000011000110111111111010000111101010110101001101010011001110000000001100122111212212122122211111112122112221221221221211122211112212211221222111111111111111", "positions_angstrom": [[4.75, 7.036, 8.621], [2.42, 5.132, 5.875], [0.911, 1.338, 6.14], [9.968, 1.146, 5.371], [8.356, 0.62, 11.988], [7.339, 5.636, 9.273], [4.015, 5.354, 6.253], [6.361, 6.863, 8.831], [9.177, 10.267, 5.804], [10.242, 8.102, 9.856], [5.74, 0.519, 11.825], [8.077, 5.046, 7.974], [2.043, 3.798, 12.522], [4.275, 0.524, 11.07], [6.354, 4.632, 10.1], [0.107, 8.197, 11.446], [3.095, 4.658, 10.258], [9.624, 7.164, 12.291], [4.554, 0.815, 9.471], [2.179, 8.779, 9.263], [1.741, 4.686, 9.363], [4.184, 5.686, 7.862], [2.948, 8.322, 10.618], [8.884, 2.545, 8.086], [4.571, 6.675, 5.465], [6.017, 2.934, 6.228], [1.333, 4.062, 6.469], [7.056, 1.291, 11.33], [1.702, 7.807, 11.575], [7.38, 5.342, 12.443], [3.728, 9.512, 11.311], [9.097, 10.41, 7.444], [0.559, 3.517, 11.823], [2.568, 8.235, 5.484], [3.35, 1.552, 11.819], [8.727, 3.839, 7.113], [10.483, 9.734, 11.915], [7.087, 1.21, 9.698], [7.56, 3.459, 6.023], [8.878, 5.745, 11.856], [10.188, 4.301, 6.476], [7.082, 2.823, 11.831], [1.618, 2.688, 5.634], [0.97, 7.788, 8.837], [1.33, 6.217, 9.033], [9.887, 0.667, 11.474], [4.386, 8.223, 7.561], [0.143, 1.974, 12.089], [6.209, 0.022, 7.48], [9.882, 0.779, 9.868], [0.701, 8.116, 7.302], [10.209, 9.089, 5.284], [0.653, 3.868, 10.245], [3.32, 4.634, 11.849], [6.171, 10.5, 5.85], [0.667, 1.459, 7.74], [8.585, 5.949, 10.273], [4.834, 4.101, 12.208], [4.061, 7.255, 10.074], [5.818, 1.536, 5.389], [7.659, 10.104, 5.274], [1.819, 3.884, 7.99], [4.148, 8.184, 5.938], [5.887, 1.155, 8.59], [1.2, 8.951, 5.998], [4.926, 4.071, 5.836], [9.696, 1.158, 8.33], [5.078, 9.391, 5.349], [9.913, 4.572, 12.323], [6.385, 4.256, 11.68], [1.77, 10.483, 6.01], [5.759, 2.565, 7.799], [1.466, 7.697, 19.056], [4.327, 2.524, 22.302], [0.326, 9.527, 20.713], [8.883, 6.097, 17.427], [4.069, 3.094, 17.591], [5.727, 0.824, 15.744], [6.993, 7.774, 21.199], [1.063, 10.111, 14.301], [4.329, 6.022, 22.3], [3.184, 0.774, 22.723], [9.653, 0.447, 18.337], [5.626, 7.772, 22.671], [3.866, 5.805, 18.229], [0.329, 6.026, 20.713], [5.577, 9.526, 20.715], [1.183, 7.126, 14.616], [0.374, 4.273, 22.668], [8.103, 2.524, 20.91], [8.105, 6.024, 20.908], [2.53, 4.596, 17.45], [9.459, 8.24, 18.812], [0.023, 8.446, 16.502], [1.491, 2.64, 17.08], [5.768, 6.157, 18.402], [6.803, 2.467, 16.789], [1.706, 0.784, 19.046], [8.433, 4.274, 22.721], [10.475, 6.354, 18.702], [5.574, 2.525, 20.714], [3.185, 7.775, 22.722], [0.922, 5.836, 16.952], [3.602, 0.952, 15.375], [0.324, 2.523, 20.71], [9.578, 2.523, 22.298], [3.182, 4.274, 22.726], [7.02, 0.796, 19.127], [5.624, 4.273, 22.671], [9.581, 9.523, 22.301], [5.566, 7.704, 16.873], [9.578, 6.023, 22.298], [0.377, 0.775, 22.67], [8.051, 4.251, 16.832], [1.742, 4.274, 21.197], [2.855, 9.525, 20.911], [2.948, 1.2, 17.215], [5.577, 6.023, 20.714], [6.845, 7.824, 19.076], [9.219, 3.486, 18.21], [1.311, 4.327, 19.09], [8.435, 0.776, 22.725], [4.329, 9.524, 22.3], [6.992, 0.774, 21.2], [5.459, 2.408, 14.563], [0.578, 9.479, 18.519], [9.859, 6.499, 15.624], [6.624, 4.275, 18.995], [2.852, 2.525, 20.912], [2.856, 6.023, 20.911], [5.833, 2.359, 18.578], [5.625, 0.776, 22.672], [1.741, 0.773, 21.196], [3.343, 6.558, 14.442], [3.389, 4.889, 15.504], [8.104, 9.524, 20.917], [1.744, 7.774, 21.197], [5.869, 9.673, 14.529], [8.435, 7.771, 22.725], [0.376, 7.775, 22.669], [6.991, 4.274, 21.197], [1.982, 9.875, 16.994], [7.862, 9.542, 18.458], [0.171, 2.318, 18.623], [7.194, 9.775, 16.626], [5.114, 3.883, 15.8], [4.875, 0.719, 17.631], [1.513, 8.905, 15.403], [9.139, 4.715, 15.253], [5.374, 6.983, 14.341], [6.376, 8.125, 15.357], [8.072, 7.527, 15.111], [3.794, 1.916, 13.613], [6.288, 5.211, 16.62], [3.276, 8.453, 15.149], [3.281, 6.059, 12.589]]}, "structure_after_r2SCAN": {"cell_angstrom": [10.5, 10.5, 28.0], "elements": "Si O Si O O Si Si O Si O O O O Si O Si O O O O Si O Si O O Si Si Si O O O O Si O O Si O O O Si O O O Si O Si O O O O O O O Si Si O O O O O O O Si Si Si O Si O O Si O O O Hf O O O Hf Hf O Hf O O O O O O O O O O Hf O O O Hf O O O Hf O O O O O Hf O O O Hf O Hf O Hf Hf O Hf O O O O O Hf Hf O Hf Hf O O O Hf O Hf Hf O O Hf O O O Hf O Hf Hf O Mg O W O O W O Mg O O O", "tags": "000011000110111111111010000111101010110101001101010011001110000000001100122111212212122122211111112122112221221221221211122211112212211221222111111111111111", "positions_angstrom": [[4.75, 7.036, 8.621], [2.42, 5.132, 5.875], [0.911, 1.338, 6.14], [9.968, 1.146, 5.371], [8.42, 0.725, 11.977], [7.34, 5.636, 9.281], [4.015, 5.354, 6.253], [6.361, 6.863, 8.831], [9.177, 10.267, 5.804], [10.243, 8.11, 9.859], [5.85, 0.333, 11.744], [8.077, 5.046, 7.974], [2.038, 3.97, 12.523], [4.343, 0.535, 11.116], [6.357, 4.638, 10.126], [0.1, 8.211, 11.448], [3.092, 4.782, 10.279], [9.633, 7.169, 12.302], [4.575, 0.807, 9.498], [2.169, 8.801, 9.246], [1.757, 4.712, 9.354], [4.184, 5.686, 7.862], [2.939, 8.373, 10.601], [8.884, 2.545, 8.086], [4.571, 6.675, 5.465], [6.017, 2.934, 6.228], [1.333, 4.062, 6.469], [7.075, 1.268, 11.301], [1.697, 7.814, 11.547], [7.373, 5.329, 12.469], [3.625, 9.59, 11.353], [9.097, 10.41, 7.444], [0.584, 3.571, 11.822], [2.568, 8.235, 5.484], [3.609, 1.671, 11.915], [8.727, 3.839, 7.113], [10.493, 9.746, 11.942], [7.114, 1.248, 9.671], [7.56, 3.459, 6.023], [8.867, 5.75, 11.884], [10.188, 4.301, 6.476], [6.903, 2.774, 11.867], [1.618, 2.688, 5.634], [0.97, 7.788, 8.837], [1.324, 6.224, 8.996], [9.948, 0.699, 11.468], [4.386, 8.223, 7.561], [0.235, 2.006, 12.038], [6.209, 0.022, 7.48], [9.915, 0.762, 9.86], [0.701, 8.116, 7.302], [10.209, 9.089, 5.284], [0.668, 3.918, 10.244], [3.302, 4.827, 11.876], [6.171, 10.5, 5.85], [0.667, 1.459, 7.74], [8.568, 5.96, 10.3], [4.791, 4.214, 12.244], [4.082, 7.332, 10.072], [5.818, 1.536, 5.389], [7.659, 10.104, 5.274], [1.819, 3.884, 7.99], [4.148, 8.184, 5.938], [5.887, 1.155, 8.59], [1.2, 8.951, 5.998], [4.926, 4.071, 5.836], [9.696, 1.158, 8.33], [5.078, 9.391, 5.349], [9.878, 4.551, 12.319], [6.356, 4.269, 11.71], [1.77, 10.483, 6.01], [5.759, 2.565, 7.799], [1.622, 8.498, 19.086], [4.497, 3.335, 22.345], [0.496, 10.339, 20.757], [9.018, 6.88, 17.462], [4.231, 3.882, 17.59], [5.954, 1.544, 15.888], [7.163, 8.585, 21.243], [1.171, 10.796, 14.24], [4.499, 6.834, 22.344], [3.354, 1.586, 22.767], [9.837, 1.254, 18.383], [5.796, 8.584, 22.715], [4.029, 6.573, 18.291], [0.499, 6.837, 20.757], [5.747, 10.338, 20.759], [1.268, 7.827, 14.585], [0.544, 5.085, 22.712], [8.273, 3.335, 20.954], [8.275, 6.835, 20.952], [2.685, 5.385, 17.487], [9.63, 9.047, 18.815], [0.158, 9.176, 16.476], [1.663, 3.431, 17.122], [5.922, 6.958, 18.432], [6.982, 3.243, 16.886], [1.898, 1.57, 19.074], [8.603, 5.085, 22.765], [10.637, 7.142, 18.73], [5.744, 3.336, 20.758], [3.355, 8.586, 22.766], [1.063, 6.603, 16.987], [3.819, 1.679, 15.428], [0.494, 3.334, 20.754], [9.748, 3.334, 22.342], [3.352, 5.086, 22.77], [7.178, 1.613, 19.178], [5.794, 5.084, 22.714], [9.751, 10.334, 22.345], [5.692, 8.473, 16.868], [9.748, 6.834, 22.342], [0.547, 1.586, 22.714], [8.189, 5.023, 16.897], [1.912, 5.085, 21.241], [3.025, 10.336, 20.955], [3.116, 1.984, 17.227], [5.747, 6.835, 20.757], [6.996, 8.634, 19.105], [9.421, 4.297, 18.251], [1.499, 5.131, 19.14], [8.605, 1.587, 22.769], [4.499, 10.336, 22.344], [7.162, 1.585, 21.244], [5.725, 3.082, 14.632], [0.747, 10.273, 18.549], [9.956, 7.26, 15.644], [6.806, 5.09, 19.032], [3.022, 3.336, 20.956], [3.026, 6.834, 20.955], [5.974, 3.173, 18.64], [5.795, 1.587, 22.716], [1.911, 1.585, 21.24], [3.354, 7.192, 14.328], [3.516, 5.688, 15.538], [8.274, 10.336, 20.961], [1.914, 8.585, 21.241], [5.963, 10.4, 14.6], [8.605, 8.582, 22.769], [0.546, 8.587, 22.713], [7.161, 5.085, 21.241], [2.096, 10.671, 16.954], [8.012, 10.346, 18.506], [0.35, 3.11, 18.662], [7.361, 10.597, 16.692], [5.257, 4.623, 15.802], [5.016, 1.513, 17.734], [1.644, 9.646, 15.397], [9.239, 5.476, 15.286], [5.416, 7.661, 14.273], [6.414, 8.788, 15.292], [8.137, 8.256, 15.094], [4.182, 2.388, 13.568], [6.42, 5.972, 16.654], [3.364, 9.109, 15.09], [3.355, 6.247, 12.623]]}, "run_times": ["melt and quench of 2 cells with the learned potential PET-MAD, 64 runs (156 atoms): 2,168 to 6,032 s each on 4 vCPUs (AMD EPYC, Intel Xeon).", "r²SCAN relaxation, 128 runs (156 atoms): 76 to 901 s each on 16 vCPUs (AMD EPYC, Intel Xeon).", "HSE06 single point, 4 runs (156 atoms): 387 to 695 s each on 16 vCPUs (AMD EPYC)."]}